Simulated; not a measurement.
{"formula": "KReOBr4", "space_group": "C2/m", "property": "orbital make-up of the electronic states", "method": {"name": "r²SCAN+rVV10, with Löwdin's projections of the states", "program": "our DFT code", "known_error": "In our tests on 61 crystals, our DFT code and VASP agreed within 0.05 eV on a centre and 1 point on a share nine times in ten, but another choice of orbitals often changes a share by 10 to 60% of itself, and typically moves a centre by 0.1 eV, or by 0.3 for an early metal's d and 0.7 for a metal's p."}, "notes": ["Our DFT code projects the states on free atoms' orbitals, made orthogonal by Löwdin's method, and our own script averages over energy, so counts and shares are approximate.", "A shell's centre is the mean energy of the middle 80% of its filled states, over all its element's atoms, and its marks are the means around their 10% and 90% points. Its count includes its share of the bonds, so a formally empty shell has one too.", "What a shell has below the lowest energy that is counted, as in the 2s bands of N, O and F, is left out, so its count can be short.", "Energies are from the Fermi level, and states are counted down to −12 eV, or −17 for K 3p. A shell may have gaps between its marks, so its centre is a mean and needn't be a level. Weight in a distant band can pull a mark far out, and the centre too.", "Densities of states are of both spins, and are converged to about 5%, except beside narrow peaks and in dips. Those at the Fermi level are averaged over about 0.1 eV, so beside a steep edge they take in its tail.", "The empty d shell of K isn't projected on, though those of Ca, Sr and Ba are. So the other atoms' figures take in part of that weight, and can read up to about a fifth higher than they would beside one of those three.", "The rest of the states lies in shells that aren't named, such as most elements' outer s, or in no orbital, as between the atoms. Most metals' empty p shells aren't projected on, so their neighbours' counts and shares take in part of that weight.", "These states are calculated without spin–orbit coupling, which would split Br 4p and Re 5d.", "The remaining notes are on the crystal's structure and ground state.", "Without a U, r²SCAN+rVV10 can turn an insulating oxide or halide with moments into a metal.", "The magnetic orders were compared without spin–orbit coupling, which is strong on Re, and can change which is lowest.", "r²SCAN+rVV10 can give a metal moments that are too large, or that the real one lacks, and can choose the wrong order."], "values": {"filled_shells": {"K 3p": {"electrons_per_atom": 6.0, "centre_eV": -13.36, "lower_mark_eV": -13.5, "upper_mark_eV": -13.3}, "Re 5d": {"electrons_per_atom": 4.8, "centre_eV": -4.34, "lower_mark_eV": -7.0, "upper_mark_eV": -0.9}, "O 2p": {"electrons_per_atom": 4.7, "centre_eV": -5.64, "lower_mark_eV": -8.4, "upper_mark_eV": -2.4}, "Br 4p": {"electrons_per_atom": 5.3, "centre_eV": -2.87, "lower_mark_eV": -5.1, "upper_mark_eV": -1.6}}, "states_at_the_fermi_level_per_eV_per_atom": 0.07, "mean_states_per_eV_per_atom_in_ranges_from_the_fermi_level": {"−1.5 to 0 eV": 0.22, "−0.3 to 0 eV": 0.077, "0 to 0.3 eV": 0.13, "0 to 1.5 eV": 0.3}, "shares_at_the_fermi_level_percent": {"Re 5d": 57, "O 2p": 28, "Br 4p": 12, "the rest": 3}, "states_at_the_fermi_level_per_eV_per_atom_of_its_element": {"Re 5d": 0.28, "O 2p": 0.14, "Br 4p": 0.014}}, "structure": {"cell": {"a": 13.196, "b": 3.758, "c": 7.596, "beta": 107.45}, "sites": [["K", "2a", 0, 0, 0], ["Re", "2d", 0, 0.5, 0.5], ["O", "2c", 0, 0, 0.5], ["Br", "4i", 0.3555, 0, 0.1954], ["Br", "4i", 0.3609, 0, 0.6629]], "relaxed_in": "r²SCAN+rVV10", "starting_structure": "a calculated one, made by putting other elements into a structure from the Materials Project or the Crystallography Open Database and relaxing it with the learned potential PET-OMat"}, "ground_state": {"method": "r²SCAN+rVV10", "program": "our DFT code", "energy_above_hull_meV_per_atom": 18, "magnetic_order": "antiferromagnetic"}, "notes_on_the_results": {"notes": ["Within 1.5 eV of the Fermi level the density of states, per eV and atom and averaged over about 0.1 eV, is highest (0.79) at +0.60 eV. It stays above half of that from +0.33 to +0.72 eV. Within 1.5 eV of the Fermi level it is lowest (0.046) at −0.85 eV."]}, "run_times": {"this_property": ["Our DFT code, r²SCAN+rVV10 single point with density of states (14 atoms, 10×10×10 k-mesh, 18×18×18 k-mesh for the density of states, spin-polarised): 4.0 min on 16 vCPUs (AMD EPYC)."]}}